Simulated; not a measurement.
{"formula": "TaCr2B6", "space_group": "P6/mmm", "property": "orbital make-up of the electronic states", "method": {"name": "r²SCAN, with Löwdin's projections of the states", "program": "our DFT code", "known_error": "In our tests on 61 crystals, our DFT code and VASP agreed within 0.05 eV on a centre and 1 point on a share nine times in ten, but another choice of orbitals often changes a share by 10 to 60% of itself, and typically moves a centre by 0.1 eV, or by 0.3 for an early metal's d and 0.7 for a metal's p."}, "notes": ["Our DFT code projects the states on free atoms' orbitals, made orthogonal by Löwdin's method, and our own script averages over energy, so counts and shares are approximate.", "A shell's centre is the mean energy of the middle 80% of its filled states, over all its element's atoms, and its marks are the means around their 10% and 90% points. Its count includes its share of the bonds, so a formally empty shell has one too.", "Energies are from the Fermi level, and states are counted down to −17 eV. A shell may have gaps between its marks, so its centre is a mean and needn't be a level. Weight in a distant band can pull a mark far out, and the centre too.", "Densities of states are of both spins, and are converged to about 5%, except beside narrow peaks and in dips. Those at the Fermi level are averaged over about 0.1 eV, so beside a steep edge they take in its tail.", "The rest of the states lies in shells that aren't named, such as most elements' outer s, or in no orbital, as between the atoms. Most metals' empty p shells aren't projected on, so their neighbours' counts and shares take in part of that weight.", "These states are calculated without spin–orbit coupling, which would split Ta 5d.", "The remaining notes are on the crystal's structure and ground state.", "r²SCAN puts the magnetic metals Cr, Fe and Co too low in energy beside many of their compounds, so one that has been made can seem unstable, most of all where that element is among its competing phases.", "r²SCAN can give a metal moments that are too large, or that the real one lacks, and can choose the wrong order."], "values": {"filled_shells": {"Ta 5d": {"electrons_per_atom": 3.9, "centre_eV": -4.87, "lower_mark_eV": -10.5, "upper_mark_eV": -1.0}, "Cr 3d": {"electrons_per_atom": 5.0, "centre_eV": -2.91, "lower_mark_eV": -7.0, "upper_mark_eV": -0.6}, "B 2p": {"electrons_per_atom": 2.6, "centre_eV": -6.14, "lower_mark_eV": -11.0, "upper_mark_eV": -2.9}}, "states_at_the_fermi_level_per_eV_per_atom": 0.23, "mean_states_per_eV_per_atom_in_ranges_from_the_fermi_level": {"−1.5 to 0 eV": 0.33, "−0.3 to 0 eV": 0.25, "0 to 0.3 eV": 0.22, "0 to 1.5 eV": 0.38}, "shares_at_the_fermi_level_percent": {"Cr 3d": 59, "B 2p": 24, "Ta 5d": 13, "the rest": 3}, "states_at_the_fermi_level_per_eV_per_atom_of_its_element": {"Ta 5d": 0.27, "Cr 3d": 0.62, "B 2p": 0.085}}, "structure": {"cell": {"a": 5.214, "c": 3.198}, "sites": [["Ta", "1a", 0, 0, 0], ["Cr", "2c", "1/3", "2/3", 0], ["B", "6k", 0.3374, 0, 0.5]], "relaxed_in": "r²SCAN", "starting_structure": "a calculated one from the Alexandria database"}, "ground_state": {"method": "r²SCAN", "program": "our DFT code", "energy_above_hull_meV_per_atom": 22, "magnetic_order": "antiferromagnetic"}, "notes_on_the_results": {"notes": ["Within 1.5 eV of the Fermi level the density of states, per eV and atom and averaged over about 0.1 eV, is highest (0.57) at the upper end of that range. Within 1.5 eV of the Fermi level it is lowest (0.17) at −0.35 eV."]}, "run_times": {"this_property": ["Our DFT code, r²SCAN single point with density of states (9 atoms, 704 k-points, 4,725-point k-mesh for the density of states, spin-polarised): 51 s on 16 vCPUs (Intel Xeon)."]}}